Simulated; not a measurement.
{"formula": "Sr3Cu4As4", "space_group": "P-3m1", "property": "optical response and colour of a metal", "method": {"name": "r²SCAN", "program": "dft", "known_error": "In our tests on 21 metals, its reflectance near 633 nm missed the measured one by 4 percentage points in the median, but by 19 to 28 in copper, TiN and AuAl₂, and in an earlier test by 38 in VN."}, "notes": ["The spectrum is that of independent particles, without local fields or spin–orbit coupling. The free electrons' damping isn't calculated, but taken as 0.1 eV. The transitions between bands are smeared by 0.1 eV, and their lifetimes, which would smooth peaks and dips, are left out.", "A reflectance is a flat surface's at normal incidence, and the colour is that of its mirror reflection in daylight. They and ε are means over polarisations. The film is free-standing and has that mean ε, and the sunlight is AM1.5G. The sphere is far smaller than the wavelength, and a value for a range is a mean over photon energy. The dip is the lowest clear local minimum from 390 to 750 nm, and its place is only rough.", "r²SCAN puts the filled d bands of Cu too high, so any transitions from them begin too low, in a true metal by some tenths of an eV.", "The lowest plasmon is taken as the first energy at which ε₁ rises through zero with an ε₂ under 2, or under 5 if that zero is sharp. The strongest peak of energy loss can lie far higher. Over 8 eV ε₁ often grazes zero, so the plasmon can be many eV wide, and another zero could have counted. Its energy hasn't been tested against measurement."], "values": {"unscreened_plasma_energy_of_free_electrons_eV": 2.77, "least_unscreened_plasma_energy_over_polarisations_eV": 0.5, "polarisation_of_plasmon_and_onset": "across c", "lowest_plasmon_eV": 13.77, "interband_onset_eV": null, "reflectance_percent": {"450 nm": 31, "550 nm": 41, "633 nm": 35, "650 nm": 33}, "permittivity_at_633_nm": {"ε1": 12, "ε2": 8.4}, "dip_in_reflectance": {"wavelength_nm": 740, "reflectance_percent": 23}, "interband_ε2": {"0.5 eV": 19, "0.75 eV": 9.1, "1 eV": 6.0, "1.25 eV": 5.9, "1.5 eV": 8.6, "2 eV": 9.7, "3 eV": 9.5, "5 eV": 7.0}, "colour_CIELAB": {"L*": 69, "a*": -8, "b*": 9, "C*": 12}, "sunlight_absorbed_by_an_opaque_piece_percent": 61, "daylight_through_a_10_nm_film_percent": 37, "width_of_hyperbolic_range_eV": 0.56, "absorption_of_a_small_sphere_in_water_um2_per_um3": {"400 to 700 nm": 13, "700 to 1350 nm": 10}, "mean_interband_ε2_from_800_to_2500_nm": 8.2}, "structure": {"cell": {"a": 4.175, "c": 15.713}, "sites": [["Sr", "1a", 0, 0, 0], ["Sr", "2c", 0, 0, 0.2802], ["Cu", "2d", "1/3", "2/3", 0.141], ["Cu", "2d", "1/3", "2/3", 0.5577], ["As", "2d", "1/3", "2/3", 0.4052], ["As", "2d", "1/3", "2/3", 0.862]], "relaxed_in": "r²SCAN", "starting_structure": "a calculated one from the Open Quantum Materials Database"}, "ground_state": {"method": "r²SCAN", "program": "dft", "energy_above_hull_meV_per_atom": 46, "magnetic_order": "none"}, "notes_on_the_results": {"notes": ["The free electrons' plasma energy is 2.77 eV (3.4 across c and 0.5 along c). The plasmon is given for light polarised across c, where the crystal conducts best. That polarisation's ε₁ first rises through zero at 1.25 eV, but with an ε₂ of 4.7 that is too damped to count as a plasmon. With such a loss a zero counts only if its width is under a fifth of its energy, and this one's width is 0.43 eV. The lowest zero that is sharp, or has little loss, is the plasmon at 13.77 eV.", "Up to 8 eV, the mean ε₂ of the transitions between bands has 5 peaks, of which the lowest in energy and the most prominent are 9.1 at 1.4 eV, 12 at 2.3 eV, 10 at 3.2 eV and 7.3 at 6.3 eV. For light polarised across c, the ε₂ of the transitions between bands is already over 1 at 0.3 eV, the lowest energy that is looked at, so no onset is given. A clear window, in which it stays under 1 just above the plasmon, is looked for only where the plasmon lies under 5 eV.", "At 633 nm, by axis, ε is 10 + 4.9i across c and 14 + 15i along c. Depending on the polarisation, it reflects 31% across c and 45% along c, a contrast of 14 points.", "Between 0.5 and 5 eV, a small sphere of it in water absorbs with its most prominent peak at 1.16 eV, where its cross-section for each volume is 16 μm² per μm³ and ε is −2.3 + 5.0i for the polarisation that absorbs most. By 5 eV that cross-section has risen further, to 53. The sphere's plasmon needs ε₁ near −3.5 and a small ε₂.", "From 0.44 eV to 1.00 eV the crystal is hyperbolic: ε₁ is negative for one polarisation and positive for another, and in both larger in size than ε₂. The loss matters least at 0.60 eV, where ε is −30 + 21i across c and 16 + 3.1i along c. Its lower end is set by the negative ε₁, and just beyond it ε is −52 + 53i across c. Its upper end is set by the negative ε₁, and just beyond it ε is −7.0 + 7.0i across c."]}, "run_times": {"this_property": ["r²SCAN single point with independent-particle optics (11 atoms, 324 k-points, 167 bands, k·p interpolation between the k-points): 86 s on 4 vCPUs (Intel Xeon 6975P-C)."]}}